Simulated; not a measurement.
{"formula": "Hf2IrIn", "space_group": "P4/mmm", "property": "optical response and colour of a metal", "method": {"name": "r²SCAN", "program": "dft", "known_error": "In our tests on 21 metals, its reflectance near 633 nm missed the measured one by 4 percentage points in the median, but by 19 to 28 in copper, TiN and AuAl₂, and in an earlier test by 38 in VN."}, "notes": ["The spectrum is that of independent particles, without local fields or spin–orbit coupling. The free electrons' damping isn't calculated, but taken as 0.1 eV. The transitions between bands are smeared by 0.1 eV, and their lifetimes, which would smooth peaks and dips, are left out.", "A reflectance is a flat surface's at normal incidence, and the colour is that of its mirror reflection in daylight. They and ε are means over polarisations. The film is free-standing and has that mean ε, and the sunlight is AM1.5G. The sphere is far smaller than the wavelength, and a value for a range is a mean over photon energy.", "These are the figures of the magnetic order that is given, and can change much with that order. The plasma energy and colour can be far off if the moments are false.", "The lowest plasmon is taken as the first energy at which ε₁ rises through zero with an ε₂ under 2, or under 5 if that zero is sharp. The strongest peak of energy loss can lie far higher. Over 8 eV ε₁ often grazes zero, so the plasmon can be many eV wide, and another zero could have counted. Its energy hasn't been tested against measurement."], "caution": "The crystal's structure or ground state is in some doubt; see the notes after the results.", "values": {"unscreened_plasma_energy_of_free_electrons_eV": 3.55, "least_unscreened_plasma_energy_over_polarisations_eV": 2.85, "polarisation_of_plasmon_and_onset": "across c", "lowest_plasmon_eV": 14.16, "interband_onset_eV": null, "reflectance_percent": {"450 nm": 48, "550 nm": 50, "633 nm": 49, "650 nm": 50}, "permittivity_at_633_nm": {"ε1": 6.0, "ε2": 19}, "interband_ε2": {"0.5 eV": 25, "0.75 eV": 29, "1 eV": 33, "1.25 eV": 28, "1.5 eV": 26, "2 eV": 19, "3 eV": 17, "5 eV": 14}, "colour_CIELAB": {"L*": 76, "a*": -1, "b*": 1, "C*": 2}, "sunlight_absorbed_by_an_opaque_piece_percent": 47, "daylight_through_a_10_nm_film_percent": 22, "width_of_hyperbolic_range_eV": 0.0, "absorption_of_a_small_sphere_in_water_um2_per_um3": {"400 to 700 nm": 12, "700 to 1350 nm": 4.4}, "mean_interband_ε2_from_800_to_2500_nm": 30}, "structure": {"cell": {"a": 3.047, "c": 8.336}, "sites": [["Hf", "2g", 0, 0, 0.2181], ["Ir", "1c", 0.5, 0.5, 0], ["In", "1d", 0.5, 0.5, 0.5]], "relaxed_in": "r²SCAN", "starting_structure": "a calculated one from the Alexandria database"}, "ground_state": {"method": "r²SCAN", "program": "dft", "energy_above_hull_meV_per_atom": 99, "magnetic_order": "antiferromagnetic"}, "notes_on_the_results": {"notes": ["The free electrons' plasma energy is 3.55 eV (3.9 across c and 2.9 along c). The plasmon is given for light polarised across c, where the crystal conducts best. That polarisation's ε₁ first rises through zero at 0.57 eV, but with an ε₂ of 35 that is too damped to count as a plasmon. The lowest zero that is sharp, or has little loss, is the plasmon at 14.16 eV.", "Up to 8 eV, the mean ε₂ of the transitions between bands has local peaks of 33 at 1.0 eV and 16 at 4.7 eV. For light polarised across c, the ε₂ of the transitions between bands is already over 1 at 0.3 eV, the lowest energy that is looked at, so no onset is given. A clear window, in which it stays under 1 just above the plasmon, is looked for only where the plasmon lies under 5 eV.", "At 633 nm, depending on the polarisation, it reflects 51% across c and 46% along c, a contrast of 5 points.", "The absorption of a small sphere of it in water has no strong, clear peak between 0.5 and 5 eV, but rises to 36 μm² per μm³ by 5 eV. The sphere's plasmon needs ε₁ near −3.5 and a small ε₂.", "From 4.67 eV to 5.95 eV, ε₁ is negative for one polarisation and positive for another, and that is the widest of several such stretches. But to count as hyperbolic it has to be larger in size than ε₂ in both, and no such range is 0.05 eV wide. Within that stretch it comes nearest at 5.26 eV, where ε is −3.8 + 14i across c and 3.7 + 14i along c.", "The remaining notes are on the crystal's structure and ground state.", "Only some starts reach its moments, and DFT often gives such a metal moments that the real one lacks, so this one's may not be real."]}, "run_times": {"this_property": ["r²SCAN single point with independent-particle optics (8 atoms, 1,352 k-points, 160 bands, k·p interpolation between the k-points, spin-polarised): 2.4 min on 16 vCPUs (AMD EPYC)."]}}